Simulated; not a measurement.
{"formula": "DyCr6Ge6", "space_group": "Amm2", "property": "electric field gradients and quadrupole couplings", "method": {"name": "r²SCAN", "program": "our DFT code", "known_error": "In our tests on 74 crystals, none a known magnet or with a U, 83 quadrupole couplings lay typically 10% from the measured ones, but small ones can be far off, and in four salts with nearly degenerate d orbitals Fe's Mössbauer splittings were mostly 1.6 to 3 times too large."}, "notes": ["The gradients are for atoms at rest. Vzz is the tensor's principal value of largest size. A coupling is the size of eQVzz/h, for the isotope's tabulated quadrupole moment Q (Stone, IAEA, INDC(NDS)-0833, 2021). A site's number counts its element's sites in the structure's order.", "The gradients are those of the magnetic state, whose order, uneven filling of the orbitals or slight distortion can give a site a gradient or an asymmetry that the structure's symmetry forbids. Where it makes a site's atoms differ, the largest is given. An NQR line leaves out the hyperfine field of that order, which would split it.", "In our tests on five metals of lanthanides with 4f in the core, each relaxed in both codes, our DFT code's and VASP's gradients at atoms other than the lanthanide and Pt differed by up to a quarter, and small ones and their asymmetries by more.", "Any hyperfine field from the 4f moments of Dy is left out.", "The remaining notes are on the crystal's structure and ground state.", "Dy is calculated as trivalent, with its 4f electrons held in the core, so their moment and levels are left out. Its PAW file is pslibrary's, regenerated with an added f projector that was set by agreement with VASP.", "r²SCAN can give a metal moments that are too large, or that the real one lacks, and can choose the wrong order.", "r²SCAN's large moments on Cr made several metals' volumes over 5% too large in our tests."], "caution": "Some of these results are doubtful; see the notes after them.", "values": {"sites": {"Dy": {"Vzz_1e21_V_per_m2": null}, "Cr1": {"Vzz_1e21_V_per_m2": -2.15, "asymmetry": 0.34, "Vzz_axis": "along b", "isotope": "53Cr", "quadrupole_coupling_size_MHz": 7.81, "highest_NQR_line_MHz": 3.98}, "Cr2": {"Vzz_1e21_V_per_m2": -2.95, "asymmetry": 0.15, "Vzz_axis": "at 26° to its shortest bond (to Cr)", "isotope": "53Cr", "quadrupole_coupling_size_MHz": 10.7, "highest_NQR_line_MHz": 5.37}, "Ge1": {"Vzz_1e21_V_per_m2": -4.25, "asymmetry": 0.62, "isotope": "73Ge", "quadrupole_coupling_size_MHz": 20.2, "highest_NQR_line_MHz": 3.25}, "Ge2": {"Vzz_1e21_V_per_m2": -9.56, "asymmetry": 0.56, "isotope": "73Ge", "quadrupole_coupling_size_MHz": 45.3, "highest_NQR_line_MHz": 7.36}, "Ge3": {"Vzz_1e21_V_per_m2": -14.5, "asymmetry": 0.16, "isotope": "73Ge", "quadrupole_coupling_size_MHz": 68.6, "highest_NQR_line_MHz": 11.4}}}, "structure": {"cell": {"a": 8.279, "b": 9.365, "c": 5.289}, "sites": [["Dy", "2a", 0, 0, 0], ["Cr", "4c", 0.2527, 0, 0.4793], ["Cr", "8f", 0.2507, 0.2437, 0.2618], ["Ge", "4c", 0.3471, 0, 0.9798], ["Ge", "4d", 0, 0.1621, 0.5073], ["Ge", "4e", 0.5, 0.1646, 0.5141]], "relaxed_in": "r²SCAN", "starting_structure": "a calculated one from the Materials Project"}, "ground_state": {"method": "r²SCAN", "program": "our DFT code", "energy_above_hull_meV_per_atom": 0, "magnetic_order_without_4f_moments": "antiferromagnetic"}, "notes_on_the_results": {"notes": ["In 10²¹ V/m², Vzz comes out as +4.22 (asymmetry 0.30) at Dy. That isn't given as a value, since the 4f electrons are frozen as a round shell, which leaves out their own gradient.", "By Löwdin's projections, Cr1's d orbitals hold 5.10 electrons, and dxy + dx²−y² − (dxz + dyz)/2 − dz² is −0.01, with z along the axis of Vzz; Cr2's d orbitals hold 5.08 electrons, and dxy + dx²−y² − (dxz + dyz)/2 − dz² is −0.07, with z along the axis of Vzz. These counts move charge from anions to cations, so they compare only between sites with like neighbours, and to about 0.03 electron. A positive imbalance makes Vzz more positive, but uneven p orbitals, which aren't counted, often outweigh it.", "At Ge1, Ge2 and Ge3, a coarser mesh of k-points may change the gradient by up to a quarter, or by 0.04 × 10²¹ V/m² where it is small.", "The remaining notes are on the crystal's structure and ground state.", "The crystal's relaxation began in space group P6/mmm with 13 atoms in the primitive cell, and didn't keep that symmetry.", "A non-collinear magnetic order, of which none was calculated, is likely to be lower."]}, "run_times": {"this_property": ["Our DFT code, r²SCAN single point with electric field gradients, 2 runs (26 atoms, spin-polarised): 69 s (144 k-points) and 88 s (240 k-points) on 16 vCPUs (AMD EPYC).", "Our DFT code, r²SCAN single point (26 atoms, 224 k-points, spin-polarised): 3.3 min on 16 vCPUs (AMD EPYC).", "Together these used 95 vCPU-minutes."]}}